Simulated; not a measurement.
{"formula": "La4CO2S", "space_group": "P2/m", "property": "orbital make-up of the electronic states", "method": {"name": "r²SCAN, with Löwdin's projections of the states", "program": "our DFT code", "known_error": "In our tests on 61 crystals, our DFT code and VASP agreed within 0.05 eV on a centre and 1 point on a share nine times in ten, but another choice of orbitals often changes a share by 10 to 60% of itself, and typically moves a centre by 0.1 eV, or by 0.3 for an early metal's d and 0.7 for a metal's p."}, "notes": ["Our DFT code projects the states on free atoms' orbitals, made orthogonal by Löwdin's method, and our own script averages over energy, so counts and shares are approximate.", "A shell's centre is the mean energy of the middle 80% of its filled states, over all its element's atoms, and its marks are the means around their 10% and 90% points. Its count includes its share of the bonds, so a formally empty shell has one too.", "What a shell has below the lowest energy that is counted, as in the 2s bands of N, O and F, is left out, so its count can be short.", "Energies are from the Fermi level, and states are counted down to −12 eV. A shell may have gaps between its marks, so its centre is a mean and needn't be a level. Weight in a distant band can pull a mark far out, and the centre too.", "Densities of states are of both spins, and are converged to about 5%, except beside narrow peaks and in dips. Those at the Fermi level are averaged over about 0.1 eV, so beside a steep edge they take in its tail.", "The rest of the states lies in shells that aren't named, such as most elements' outer s, or in no orbital, as between the atoms. Most metals' empty p shells aren't projected on, so their neighbours' counts and shares take in part of that weight.", "The d shell of La is wide enough to take in part of the neighbours' states, so its weight in the filled states and at the Fermi level can be too high.", "The f shell of La is empty in the free atom, so its count is mixed in from other states, and its weight in the filled states and at the Fermi level depends much on the projection."], "structure": {"cell": {"a": 6.55, "b": 3.85, "c": 6.775, "beta": 109.66}, "sites": [["La", "2m", 0.2666, 0, 0.7747], ["La", "2n", 0.2591, 0.5, 0.238], ["C", "1a", 0, 0, 0], ["O", "1e", 0.5, 0.5, 0], ["O", "1g", 0.5, 0, 0.5], ["S", "1f", 0, 0.5, 0.5]], "relaxed_in": "r²SCAN", "starting_structure": "a calculated one from the Alexandria database"}, "values": {"filled_shells": {"La 5d": {"electrons_per_atom": 1.7, "centre_eV": -2.79, "lower_mark_eV": -6.2, "upper_mark_eV": -0.4}, "La 4f": {"electrons_per_atom": 0.2, "centre_eV": -2.57, "lower_mark_eV": -5.3, "upper_mark_eV": -0.3}, "C 2p": {"electrons_per_atom": 3.1, "centre_eV": -1.45, "lower_mark_eV": -1.8, "upper_mark_eV": -1.1}, "O 2p": {"electrons_per_atom": 4.8, "centre_eV": -4.54, "lower_mark_eV": -5.5, "upper_mark_eV": -3.8}, "S 3p": {"electrons_per_atom": 4.4, "centre_eV": -4.52, "lower_mark_eV": -5.6, "upper_mark_eV": -3.9}}, "states_at_the_fermi_level_per_eV_per_atom": 0.34, "mean_states_per_eV_per_atom_in_ranges_from_the_fermi_level": {"−1.5 to 0 eV": 0.45, "−0.3 to 0 eV": 0.32, "0 to 0.3 eV": 0.35, "0 to 1.5 eV": 0.48}, "shares_at_the_fermi_level_percent": {"La 5d": 73, "La 4f": 14, "C 2p": 5, "O 2p": 4, "S 3p": 2, "the rest": 3}, "states_at_the_fermi_level_per_eV_per_atom_of_its_element": {"La 5d": 0.5, "La 4f": 0.094, "C 2p": 0.13, "O 2p": 0.05, "S 3p": 0.041}}, "ground_state": {"method": "r²SCAN", "program": "our DFT code", "energy_above_hull_meV_per_atom": 91, "magnetic_order": "none"}, "notes_on_the_results": {"notes": ["Within 1.5 eV of the Fermi level the density of states, per eV and atom and averaged over about 0.1 eV, is highest (1.45) at the lower end of that range. Within 1.5 eV of the Fermi level it is lowest (0.17) at −1.00 eV."]}, "run_times": {"this_property": ["Our DFT code, r²SCAN single point with density of states (8 atoms, 324 k-points, 2,057-point k-mesh for the density of states): 30 s on 16 vCPUs (AMD EPYC)."]}}